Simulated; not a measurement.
{"formula": "C20H32Ag2N6O6P2", "space_group": "P-1", "property": "effective masses", "method": {"name": "r²SCAN+rVV10 without spin–orbit coupling or phonons, as the bare bands' conductivity masses, averaged over each edge's carriers at 300 K", "program": "The DFT code and BoltzTraP2 26.3.1"}, "notes": ["A carrier's mass is the harmonic mean over directions.", "The distance to the next band is the least at one k-point, among the states within 0.1 eV of the edge.", "A density-of-states mass gives the effective density of states at 300 K, and can lie under the conductivity mass where a band isn't parabolic.", "Values are capped at 50 mₑ. A heavier mass is only rough, and the interpolation's noise can make it far too light.", "Coordinates of k are in the reciprocal axes of the conventional cell.", "The remaining notes are on the crystal's structure and ground state.", "r²SCAN+rVV10 puts Cu's and Ag's filled d levels too high, so such a compound's gap is typically 0.6 to 1.1 eV too narrow, and can close."], "caution": "Some of these results are doubtful; see the notes after them.", "structure": {"cell": {"a": 6.958, "b": 9.715, "c": 10.101, "alpha": 95.13, "beta": 108.65, "gamma": 107.25}, "sites": [["Ag", "2i", 0.0375, 0.4082, 0.3537], ["C", "2i", 0.0518, 0.8791, 0.4566], ["C", "2i", 0.1096, 0.7496, 0.412], ["C", "2i", 0.1601, 0.1381, 0.5557], ["C", "2i", 0.172, 0.1359, 0.1724], ["C", "2i", 0.2113, 0.0184, 0.5125], ["C", "2i", 0.2666, 0.4055, 0.0866], ["C", "2i", 0.3089, 0.1867, 0.982], ["C", "2i", 0.3799, 0.6114, 0.872], ["C", "2i", 0.458, 0.8413, 0.7966], ["C", "2i", 0.464, 0.6271, 0.6556], ["P", "2i", 0.2446, 0.3334, 0.2466], ["O", "2i", 0.0112, 0.3762, 0.5828], ["O", "2i", 0.2516, 0.803, 0.1022], ["O", "2i", 0.2696, 0.7713, 0.3756], ["N", "2i", 0.3174, 0.1093, 0.1025], ["N", "2i", 0.36, 0.6808, 0.7456], ["N", "2i", 0.3991, 0.3462, 0.0276], ["H", "2i", 0.007, 0.0963, 0.0942], ["H", "2i", 0.1037, 0.3755, 0.0068], ["H", "2i", 0.1406, 0.1551, 0.9106], ["H", "2i", 0.1763, 0.0743, 0.2583], ["H", "2i", 0.2644, 0.7956, 0.2003], ["H", "2i", 0.2689, 0.906, 0.0971], ["H", "2i", 0.2854, 0.2454, 0.6003], ["H", "2i", 0.2861, 0.6473, 0.9272], ["H", "2i", 0.3394, 0.5256, 0.1164], ["H", "2i", 0.3141, 0.4922, 0.8354], ["H", "2i", 0.3767, 0.0337, 0.5232], ["H", "2i", 0.3621, 0.8756, 0.8514], ["H", "2i", 0.4036, 0.1532, 0.9259], ["H", "2i", 0.3829, 0.5082, 0.6186], ["H", "2i", 0.4419, 0.6774, 0.5616], ["H", "2i", 0.4524, 0.8946, 0.7053]], "relaxed_in": "r²SCAN+rVV10", "starting_structure": "a measured one from the Crystallography Open Database"}, "values": {"electron_mass_mₑ": 8.0, "electron_masses_by_direction_mₑ": {"at 8° from a": 3.3, "at 15° from the normal to the ac plane": 15, "normal to the ab plane": "over 50"}, "electron_mass_within_layers_mₑ": 5.4, "electron_density_of_states_mass_mₑ": 7.1, "effective_density_of_conduction_states_at_300_K_per_cm3": 4.8e+20, "conduction_bottom_at": "zone-boundary point k = (0, 0.5, −0.5)", "distance_to_the_next_conduction_band_eV": 0.89, "hole_mass_mₑ": 2.4, "hole_masses_by_direction_mₑ": {"at 6° from a": 0.89, "at 14° from [111]": 9.5, "at 12° from [01−1]": 41}, "hole_mass_within_layers_mₑ": 1.7, "hole_density_of_states_mass_mₑ": 3.9, "effective_density_of_valence_states_at_300_K_per_cm3": 2e+20, "valence_top_at": "zone-boundary point k = (0, 0.5, 0)", "distance_to_the_next_valence_band_eV": 0.1}, "ground_state": {"method": "r²SCAN+rVV10", "program": "dft", "energy_above_hull_meV_per_atom": 270, "magnetic_order": "none"}, "notes_on_the_results": {"notes": ["The conduction band comes within 0.02 eV of its bottom at the zone-boundary point k = (0, 0.5, 0) too.", "Electrons, whose edge lies at the zone-boundary point k = (0, 0.5, −0.5): 3.29 mₑ at 8° from a, 15.0 at 15° from the normal to the ac plane and 180 normal to the ab plane, with a harmonic mean of 7.98. Within the layers the mass runs from 3.29 mₑ at 8° from a to 15.1 at 14° from the normal to the ac plane, with a harmonic mean of 5.40. Their band comes within 0.02 eV of that edge at the zone-boundary point k = (0, 0.5, 0), where the gap counts as direct. Their density-of-states mass, with all bands and valleys, is 7.12 mₑ. At the edge's own wavevector, the next band lies 0.95 eV higher. Among the states within 0.1 eV of the edge, that vertical distance falls to about 0.89 eV."], "on_the_method": {"known_error": "We have no test on bands as narrow as its electrons', whose masses depend strongly on the functional, and whose real carriers often hop as small polarons, while in our tests the holes' masses of nine semiconductors were 13% off HSE06's."}}, "run_times": {"this_property": ["r²SCAN+rVV10 single point with band energies, 5 runs (68 atoms, 18 k-points): from 32 s (bands at 50 k-points) to 71 s (bands at 320 k-points) on 16 vCPUs (AMD EPYC), summing to 4.6 min.", "BoltzTraP2, band interpolation and Boltzmann transport (68 atoms, 5 bands, 555 irreducible k-points): 5 s on 4 vCPUs (Intel Xeon).", "Together these used 74 vCPU-minutes."]}}